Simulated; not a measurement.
{"formula": "Ca2La2Zn3", "space_group": "R-3m", "property": "optical response and colour of a metal", "method": {"name": "r²SCAN", "program": "dft", "known_error": "In our tests on 21 metals, its reflectance near 633 nm missed the measured one by 4 percentage points in the median, but by 19 to 28 in copper, TiN and AuAl₂, and in an earlier test by 38 in VN."}, "notes": ["The spectrum is that of independent particles, without local fields or spin–orbit coupling. The free electrons' damping isn't calculated, but taken as 0.1 eV. The transitions between bands are smeared by 0.1 eV, and their lifetimes, which would smooth peaks and dips, are left out.", "A reflectance is a flat surface's at normal incidence, and the colour is that of its mirror reflection in daylight. They and ε are means over polarisations. The film is free-standing and has that mean ε, and the sunlight is AM1.5G. The sphere is far smaller than the wavelength, and a value for a range is a mean over photon energy.", "r²SCAN misplaces the f levels of La, so the transitions from or to them are unreliable.", "The lowest plasmon is taken as the first energy at which ε₁ rises through zero with an ε₂ under 2, or under 5 if that zero is sharp. The strongest peak of energy loss can lie far higher. Over 8 eV ε₁ often grazes zero, so the plasmon can be many eV wide, and another zero could have counted. Its energy hasn't been tested against measurement."], "values": {"unscreened_plasma_energy_of_free_electrons_eV": 2.09, "least_unscreened_plasma_energy_over_polarisations_eV": 1.53, "polarisation_of_plasmon_and_onset": "across c", "lowest_plasmon_eV": 11.28, "interband_onset_eV": null, "reflectance_percent": {"450 nm": 52, "550 nm": 61, "633 nm": 62, "650 nm": 60}, "permittivity_at_633_nm": {"ε1": -7.6, "ε2": 19}, "interband_ε2": {"0.5 eV": 83, "0.75 eV": 42, "1 eV": 24, "1.25 eV": 23, "1.5 eV": 19, "2 eV": 18, "3 eV": 6.2, "5 eV": 4.1}, "plasmonic_quality_−ε1/ε2_at_633_nm": 0.4, "colour_CIELAB": {"L*": 82, "a*": -1, "b*": 7, "C*": 7}, "sunlight_absorbed_by_an_opaque_piece_percent": 41, "daylight_through_a_10_nm_film_percent": 32, "width_of_hyperbolic_range_eV": 0.0, "absorption_of_a_small_sphere_in_water_um2_per_um3": {"400 to 700 nm": 27, "700 to 1350 nm": 6.7}, "mean_interband_ε2_from_800_to_2500_nm": 33}, "structure": {"cell": {"a": 5.244, "c": 25.266}, "sites": [["Ca", "6c", 0, 0, 0.1275], ["La", "6c", 0, 0, 0.3805], ["Zn", "3a", 0, 0, 0], ["Zn", "6c", 0, 0, 0.2538]], "relaxed_in": "r²SCAN", "starting_structure": "a calculated one from the Alexandria database"}, "ground_state": {"method": "r²SCAN", "program": "dft", "energy_above_hull_meV_per_atom": 69, "magnetic_order": "none"}, "notes_on_the_results": {"notes": ["The free electrons' plasma energy is 2.09 eV (2.3 across c and 1.5 along c). The plasmon is given for light polarised across c, where the crystal conducts best. That polarisation's ε₁ first rises through zero at 4.28 eV, but with an ε₂ of 5.2 that is too damped to count as a plasmon. The lowest zero that is sharp, or has little loss, is the plasmon at 11.28 eV.", "Up to 8 eV, the mean ε₂ of the transitions between bands has a local peak of 7.4 at 4.6 eV. For light polarised across c, the ε₂ of the transitions between bands is already over 1 at 0.3 eV, the lowest energy that is looked at, so no onset is given. A clear window, in which it stays under 1 just above the plasmon, is looked for only where the plasmon lies under 5 eV.", "At 633 nm, depending on the polarisation, it reflects 64% across c and 57% along c, a contrast of 6 points by the unrounded values.", "Between 0.5 and 5 eV, a small sphere of it in water absorbs with its most prominent peak at 3.16 eV, where its cross-section for each volume is 56 μm² per μm³ and ε is −2.6 + 5.4i for the polarisation that absorbs most. By 5 eV that cross-section has risen further, to 124. The sphere's plasmon needs ε₁ near −3.5 and a small ε₂.", "From 0.3 eV, the lowest energy that is looked at, to 0.77 eV, ε₁ is negative for one polarisation and positive for another, and that is the widest of several such stretches. But to count as hyperbolic it has to be larger in size than ε₂ in both, and no such range is 0.05 eV wide. Within that stretch it comes nearest at 0.35 eV, where ε is −39 + 176i across c and 19 + 87i along c."]}, "run_times": {"this_property": ["r²SCAN single point with independent-particle optics (7 atoms, 338 k-points, 169-point k-mesh for the optics, 128 bands, k·p interpolation between the k-points): 46 s on 4 vCPUs (AMD EPYC)."]}}